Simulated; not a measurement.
{"formula": "Ba3SiO5", "space_group": "P-43m", "property": "effective masses", "method": {"name": "r²SCAN without spin–orbit coupling or phonons, as the bare bands' conductivity masses, averaged over each edge's carriers at 300 K", "program": "The DFT code and BoltzTraP2 26.3.1", "known_error": "In our tests against HSE06 with spin–orbit coupling, r²SCAN's mean masses were 8% off for the electrons of 12 semiconductors and 13% off for the holes of nine, which were mostly too light."}, "notes": ["The distance to the next band is the least at one k-point, among the states within 0.1 eV of the edge.", "The remaining notes are on the crystal's structure and ground state.", "The gap in r²SCAN is typically 20 to 30% too narrow, by our tests."], "structure": {"cell": {"a": 5.488}, "sites": [["Ba", "3c", 0, 0.5, 0.5], ["Si", "1a", 0, 0, 0], ["O", "1b", 0.5, 0.5, 0.5], ["O", "4e", 0.173, 0.173, 0.173]], "relaxed_in": "r²SCAN", "starting_structure": "a calculated one from the Open Quantum Materials Database"}, "values": {"electron_mass_mₑ": 0.45, "electron_density_of_states_mass_mₑ": 0.44, "effective_density_of_conduction_states_at_300_K_per_cm3": 7.3e+18, "conduction_bottom_at": "Γ", "distance_to_the_next_conduction_band_eV": 0.63, "hole_mass_mₑ": 1.2, "hole_density_of_states_mass_mₑ": 8.5, "effective_density_of_valence_states_at_300_K_per_cm3": 6.2e+20, "valence_top_at": "Γ", "distance_to_the_next_valence_band_eV": 0.0}, "ground_state": {"method": "r²SCAN", "program": "dft", "energy_above_hull_meV_per_atom": 89, "magnetic_order": "none"}, "notes_on_the_results": {"notes": ["Three bands meet at the valence top.", "The remaining notes are on the crystal's structure and ground state.", "The crystal lies 89 meV per atom above another structure of this formula, a measured one (COD 2106454) in space group I4/mcm."]}, "run_times": {"this_property": ["r²SCAN single point with band energies, 3 runs (9 atoms, 54 k-points): from 6 s (bands at 1 k-point) to 21 s (bands at 116 k-points) on 4 vCPUs (AMD EPYC), summing to 37 s.", "r²SCAN single point with band energies, 4 runs (9 atoms, 54 k-points): from 8 s (bands at 256 k-points) to 14 s (bands at 320 k-points) on 16 vCPUs (AMD EPYC), summing to 41 s.", "BoltzTraP2, band interpolation and Boltzmann transport (9 atoms, 4 bands, 623 irreducible k-points): 31 s on 4 vCPUs (AMD EPYC).", "Together these used 15 vCPU-minutes."]}}